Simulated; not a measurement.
{"formula": "Y5Cu", "space_group": "C2/m", "property": "electric field gradients and quadrupole couplings", "method": {"name": "r²SCAN", "program": "dft", "known_error": "In our tests on 74 crystals, none a known magnet or with a U, 83 quadrupole couplings lay typically 10% from the measured ones, but small ones can be far off, and in four salts with nearly degenerate d orbitals Fe's Mössbauer splittings were mostly 1.6 to 3 times too large."}, "notes": ["The gradients are for atoms at rest. Vzz is the tensor's principal value of largest size. A coupling is the size of eQVzz/h, for the isotope's tabulated quadrupole moment Q (Stone, IAEA, INDC(NDS)-0833, 2021). A site's number counts its element's sites in the structure's order."], "caution": "Some of these results are doubtful; see the notes after them.", "values": {"sites": {"Y1": {"Vzz_1e21_V_per_m2": null}, "Y2": {"Vzz_1e21_V_per_m2": null}, "Y3": {"Vzz_1e21_V_per_m2": 8.12, "asymmetry": 0.01}, "Cu": {"Vzz_1e21_V_per_m2": -2.09, "asymmetry": 0.63, "isotope": "63Cu", "quadrupole_coupling_size_MHz": 11.1, "highest_NQR_line_MHz": 5.92}}}, "structure": {"cell": {"a": 12.274, "b": 3.611, "c": 8.582, "beta": 112.52}, "sites": [["Y", "2a", 0, 0, 0], ["Y", "4i", 0.3305, 0, 0.2087], ["Y", "4i", 0.3683, 0, 0.6307], ["Cu", "2c", 0, 0, 0.5]], "relaxed_in": "r²SCAN", "starting_structure": "a calculated one from the Alexandria database"}, "ground_state": {"method": "r²SCAN", "program": "dft", "energy_above_hull_meV_per_atom": 67, "magnetic_order": "antiferromagnetic"}, "notes_on_the_results": {"notes": ["In 10²¹ V/m², Vzz comes out as +4.05 (asymmetry 0.43) at Y1 and +1.96 (asymmetry 0.54) at Y2. That isn't given as a value, since it changes much with the k-points.", "At Cu, a coarser mesh of k-points changes the gradient by 20%.", "By Löwdin's projections, Cu's d orbitals hold 9.70 electrons, and dxy + dx²−y² − (dxz + dyz)/2 − dz² is 0.00, with z along the axis of Vzz. These counts move charge from anions to cations, so they compare only between sites with like neighbours, and to about 0.03 electron. A positive imbalance makes Vzz more positive, but uneven p orbitals, which aren't counted, often outweigh it.", "At Y3, a coarser mesh of k-points may change the gradient by up to a quarter, or by 0.04 × 10²¹ V/m² where it is small.", "The gradients are those of the magnetic state, whose order, uneven filling of the orbitals or slight distortion can give a site a gradient or an asymmetry that the structure's symmetry forbids. Where it makes a site's atoms differ, the largest is given. Vzz runs from −2.09 to −1.91 at Cu, from −1.53 to +1.96 at Y2 and from +6.28 to +8.12 at Y3. An NQR line leaves out the hyperfine field of that order, which would split it.", "The remaining notes are on the crystal's structure and ground state.", "DFT often gives a metal weak moments that the real one lacks, so this one's may not be real.", "In its magnetic order, a distortion shifts atoms by up to 0.03 Å, which is averaged out in the structure that is given."]}, "run_times": {"this_property": ["r²SCAN single point with electric field gradients, with its SCF unconverged (24 atoms, 300 k-points, spin-polarised): 16 min on 16 vCPUs (Intel Xeon).", "r²SCAN single point with electric field gradients (24 atoms, 300 k-points, spin-polarised): 21 min on 32 vCPUs (Intel Xeon).", "r²SCAN single point with electric field gradients (24 atoms, 150 k-points, spin-polarised): 11 min on 16 vCPUs (AMD EPYC).", "r²SCAN single point, with its SCF unconverged (24 atoms, 150 k-points, spin-polarised): 15 min on 16 vCPUs (Intel Xeon).", "r²SCAN single point (24 atoms, 150 k-points, spin-polarised): 15 min on 32 vCPUs (AMD EPYC).", "Together these used 30 vCPU-hours."]}}